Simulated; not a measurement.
{"formula": "BaMgAg2In", "space_group": "I-4m2", "property": "optical response and colour of a metal", "method": {"name": "r²SCAN", "program": "dft", "known_error": "In our tests on 21 metals, its reflectance near 633 nm missed the measured one by 4 percentage points in the median, but by 19 to 28 in copper, TiN and AuAl₂, and in an earlier test by 38 in VN."}, "notes": ["The spectrum is that of independent particles, without local fields or spin–orbit coupling. The free electrons' damping isn't calculated, but taken as 0.1 eV. The transitions between bands are smeared by 0.1 eV, and their lifetimes, which would smooth peaks and dips, are left out.", "A reflectance is a flat surface's at normal incidence, and the colour is that of its mirror reflection in daylight. They and ε are means over polarisations. The film is free-standing and has that mean ε, and the sunlight is AM1.5G. The sphere is far smaller than the wavelength, and a value for a range is a mean over photon energy. The dip is the lowest clear local minimum from 390 to 750 nm, and its place is only rough.", "r²SCAN puts the filled d bands of Ag too high, so any transitions from them begin too low, in a true metal by some tenths of an eV.", "The lowest plasmon is taken as the first energy at which ε₁ rises through zero with an ε₂ under 2, or under 5 if that zero is sharp. The strongest peak of energy loss can lie far higher. Over 8 eV ε₁ often grazes zero, so the plasmon can be many eV wide, and another zero could have counted. Its energy hasn't been tested against measurement."], "structure": {"cell": {"a": 4.601, "c": 12.572}, "sites": [["Ba", "2a", 0, 0, 0], ["Mg", "2c", 0, 0.5, 0.25], ["Ag", "4e", 0, 0, 0.3857], ["In", "2d", 0, 0.5, 0.75]], "relaxed_in": "r²SCAN", "starting_structure": "a calculated one from the Alexandria database"}, "values": {"unscreened_plasma_energy_of_free_electrons_eV": 4.8, "least_unscreened_plasma_energy_over_polarisations_eV": 3.68, "polarisation_of_plasmon_and_onset": "across c", "lowest_plasmon_eV": 8.17, "interband_onset_eV": null, "reflectance_percent": {"450 nm": 54, "550 nm": 63, "633 nm": 75, "650 nm": 76}, "permittivity_at_633_nm": {"ε1": -12, "ε2": 8.4}, "dip_in_reflectance": {"wavelength_nm": 450, "reflectance_percent": 54}, "interband_ε2": {"0.5 eV": 71, "0.75 eV": 52, "1 eV": 41, "1.25 eV": 27, "1.5 eV": 18, "2 eV": 7.5, "3 eV": 6.2, "5 eV": 3.7}, "plasmonic_quality_−ε1/ε2_at_633_nm": 1.5, "colour_CIELAB": {"L*": 84, "a*": 7, "b*": 9, "C*": 11}, "sunlight_absorbed_by_an_opaque_piece_percent": 29, "daylight_through_a_10_nm_film_percent": 45, "width_of_hyperbolic_range_eV": 0.0, "absorption_of_a_small_sphere_in_water_um2_per_um3": {"400 to 700 nm": 30, "700 to 1350 nm": 3.8}, "mean_interband_ε2_from_800_to_2500_nm": 39}, "ground_state": {"method": "r²SCAN", "program": "dft", "energy_above_hull_meV_per_atom": 77, "magnetic_order": "none"}, "notes_on_the_results": {"notes": ["The free electrons' plasma energy is 4.80 eV (5.3 across c and 3.7 along c). The plasmon is given for light polarised across c, where the crystal conducts best. With the transitions between bands, the lowest plasmon lies at 8.17 eV, where that polarisation's ε₁ rises through zero and ε₂, with the free electrons' part, is 1.2.", "For light polarised across c, the ε₂ of the transitions between bands is already over 1 at 0.3 eV, the lowest energy that is looked at, so no onset is given. A clear window, in which it stays under 1 just above the plasmon, is looked for only where the plasmon lies under 5 eV.", "At 633 nm, depending on the polarisation, it reflects 74% across c and 79% along c, a contrast of 5 points.", "The absorption of a small sphere of it in water has no strong, clear peak between 0.5 and 5 eV, but rises to 101 μm² per μm³ by 5 eV. The sphere's plasmon needs ε₁ near −3.5 and a small ε₂."]}, "run_times": {"this_property": ["r²SCAN single point with independent-particle optics (5 atoms, 512 k-points, 80 bands, k·p interpolation between the k-points): 50 s on 4 vCPUs (AMD EPYC)."]}}